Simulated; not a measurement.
{"formula": "Ba4Sb2SiSe11", "space_group": "Cmc2_1", "property": "surface energy and band edges", "of": {"face": "(1 1 0)", "termination": "Se, with Ba at 0.48 Å, Se at 0.76 Å, Si at 1.51 Å and 2 Se at 1.88 Å beneath it as cut"}, "method": {"name": "r²SCAN+rVV10 on a slab", "program": "dft"}, "notes": ["The cut isn't flat, but goes round some atoms.", "The cut breaks 13.4 Ba–Se (3.32 to 3.67 Å) and 1.7 Sb–Se (3.10 Å) bonds per nm², for the two new faces together.", "The slab is bare and stoichiometric. A learned potential (PET-OMat) chose its cut and starting positions, from which r²SCAN+rVV10 relaxed it, with its middle held.", "The values leave out spin–orbit coupling.", "The remaining notes are on the crystal's structure and ground state.", "The gap in r²SCAN+rVV10 is typically 20 to 30% too narrow, by our tests."], "caution": "Some of these results are doubtful; see the notes after them.", "values": {"surface_energy_J_per_m2": null, "ionisation_energy_eV": null, "electron_affinity_eV": null}, "structure": {"cell": {"a": 9.426, "b": 25.614, "c": 8.781}, "sites": [["Ba", "8b", 0.2456, 0.0384, 0], ["Ba", "8b", 0.247, 0.2904, 0.2633], ["Sb", "4a", 0, 0.1489, 0.3315], ["Sb", "4a", 0, 0.3551, 0.8311], ["Si", "4a", 0, 0.4206, 0.1725], ["Se", "4a", 0, 0.0299, 0.2838], ["Se", "4a", 0, 0.0538, 0.6553], ["Se", "4a", 0, 0.1162, 0.8557], ["Se", "4a", 0, 0.2335, 0.4911], ["Se", "4a", 0, 0.268, 0.9726], ["Se", "4a", 0, 0.3753, 0.3922], ["Se", "4a", 0, 0.4941, 0.7445], ["Se", "8b", 0.191, 0.4003, 0.0245], ["Se", "8b", 0.2179, 0.164, 0.1578]], "relaxed_in": "r²SCAN+rVV10", "starting_structure": "a calculated one from the Materials Project", "slab": {"atoms": 108, "thickness_A": 26.5, "surface_cell": {"a": 8.78, "b": 13.65, "gamma": 90.0}}}, "ground_state": {"method": "r²SCAN+rVV10", "program": "dft", "energy_above_hull_meV_per_atom": 0, "magnetic_order": "none"}, "notes_on_the_results": {"notes": ["More than 3.5 Å below the face, neighbouring atoms move 1.0 Å against each other as the slab relaxes, so it may no longer be a piece of this crystal. So its figures are unreliable, and none is given as a value."], "on_the_method": {"known_error": "None applies, since it gives no value."}}, "run_times": {"this_property": ["The learned potential PET-OMat, first guess at the structure, which DFT may not use (36 atoms): 10 s on 4 vCPUs (AMD EPYC).", "The learned potential PET-OMat, screening and relaxations of candidate slabs, 4 runs: from 1.7 min (at most 128 atoms, 1 face) to 11 min (at most 128 atoms, 13 faces) on 16 vCPUs, summing to 21 min.", "r²SCAN+rVV10 single point, 15 runs: from 17 s (36 atoms, 4 k-points, cell with vacuum) to 9.7 min (108 atoms, 20 k-points, cell with vacuum) on 16 vCPUs (AMD EPYC), summing to 28 min.", "r²SCAN+rVV10 relaxation in a fixed cell, 6 runs (4 k-points, cell with vacuum): from 41 s (36 atoms, 7 steps) to 4.2 min (108 atoms, 9 steps) on 16 vCPUs, summing to 14 min.", "r²SCAN+rVV10 single point with band energies, 5 runs: from 19 s (36 atoms, 15 k-points, bands at 1 k-point) to 8.3 min (108 atoms, 6 k-points, bands at 14 k-points, cell with vacuum) on 16 vCPUs (AMD EPYC), summing to 19 min.", "HSE06 single point with band energies (36 atoms, 9 k-points, bands at 4 k-points): 4.0 min on 32 vCPUs (Intel Xeon).", "HSE06 single point (36 atoms, 4 k-points, cell with vacuum): 2.0 min on 16 vCPUs (AMD EPYC).", "Together these used 25 vCPU-hours.", "These runs were for 4 cuts of its faces together."]}}